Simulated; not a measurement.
{"formula": "BaRuGa2Al", "space_group": "P4/mmm", "property": "optical response and colour of a metal", "method": {"name": "r²SCAN", "program": "dft", "known_error": "In our tests on 21 metals, its reflectance near 633 nm missed the measured one by 4 percentage points in the median, but by 19 to 28 in copper, TiN and AuAl₂, and in an earlier test by 38 in VN."}, "notes": ["The spectrum is that of independent particles, without local fields or spin–orbit coupling. The free electrons' damping isn't calculated, but taken as 0.1 eV. The transitions between bands are smeared by 0.1 eV, and their lifetimes, which would smooth peaks and dips, are left out.", "A reflectance is a flat surface's at normal incidence, and the colour is that of its mirror reflection in daylight. They and ε are means over polarisations. The film is free-standing and has that mean ε, and the sunlight is AM1.5G. The sphere is far smaller than the wavelength, and a value for a range is a mean over photon energy.", "The lowest plasmon is taken as the first energy at which ε₁ rises through zero with an ε₂ under 2, or under 5 if that zero is sharp. The strongest peak of energy loss can lie far higher. Over 8 eV ε₁ often grazes zero, so the plasmon can be many eV wide, and another zero could have counted. Its energy hasn't been tested against measurement."], "structure": {"cell": {"a": 4.848, "c": 4.793}, "sites": [["Ba", "1a", 0, 0, 0], ["Ru", "1d", 0.5, 0.5, 0.5], ["Ga", "2e", 0, 0.5, 0.5], ["Al", "1c", 0.5, 0.5, 0]], "relaxed_in": "r²SCAN", "starting_structure": "a calculated one from the Alexandria database"}, "values": {"unscreened_plasma_energy_of_free_electrons_eV": 2.94, "least_unscreened_plasma_energy_over_polarisations_eV": 2.89, "polarisation_of_plasmon_and_onset": "none, as they are those of the mean ε", "lowest_plasmon_eV": 12.48, "interband_onset_eV": null, "reflectance_percent": {"450 nm": 43, "550 nm": 45, "633 nm": 42, "650 nm": 42}, "permittivity_at_633_nm": {"ε1": 13, "ε2": 13}, "interband_ε2": {"0.5 eV": 2.9, "0.75 eV": 5.0, "1 eV": 7.6, "1.25 eV": 9.0, "1.5 eV": 9.6, "2 eV": 13, "3 eV": 16, "5 eV": 7.7}, "colour_CIELAB": {"L*": 72, "a*": -2, "b*": 1, "C*": 3}, "sunlight_absorbed_by_an_opaque_piece_percent": 59, "daylight_through_a_10_nm_film_percent": 27, "width_of_hyperbolic_range_eV": 0.0, "absorption_of_a_small_sphere_in_water_um2_per_um3": {"400 to 700 nm": 9.9, "700 to 1350 nm": 4.0}, "mean_interband_ε2_from_800_to_2500_nm": 7.1}, "ground_state": {"method": "r²SCAN", "program": "dft", "energy_above_hull_meV_per_atom": 124, "magnetic_order": "none"}, "notes_on_the_results": {"notes": ["The free electrons' plasma energy is 2.94 eV (2.9 across c and 3.0 along c). The mean ε₁ first rises through zero at 0.65 eV, but with an ε₂ of 7.1 that is too damped to count as a plasmon. The lowest zero that is sharp, or has little loss, is the plasmon at 12.48 eV.", "Up to 8 eV, the mean ε₂ of the transitions between bands has local peaks of 16 at 2.3 eV, 17 at 3.2 eV and 15 at 4.2 eV. It is already over 1 at 0.3 eV, the lowest energy that is looked at, so no onset is given. A clear window, in which it stays under 1 just above the plasmon, is looked for only where the plasmon lies under 5 eV.", "At 633 nm, depending on the polarisation, it reflects 41% across c and 44% along c, a contrast of 2 points by the unrounded values.", "Between 0.5 and 5 eV, a small sphere of it in water absorbs with its most prominent peak at 0.61 eV, where its cross-section for each volume is 8.7 μm² per μm³ and ε is −2.2 + 6.9i for the polarisation that absorbs most. By 5 eV that cross-section has risen further, to 69. The sphere's plasmon needs ε₁ near −3.5 and a small ε₂.", "From 3.22 eV to 3.67 eV, ε₁ is negative for one polarisation and positive for another, and that is the widest of several such stretches. But to count as hyperbolic it has to be larger in size than ε₂ in both, and no such range is 0.05 eV wide. Within that stretch it comes nearest at 3.39 eV, where ε is 2.5 + 17i across c and −1.8 + 13i along c."]}, "run_times": {"this_property": ["r²SCAN single point with independent-particle optics (5 atoms, 588 k-points, 294-point k-mesh for the optics, 71 bands, k·p interpolation between the k-points): 26 s on 4 vCPUs (AMD EPYC)."]}}